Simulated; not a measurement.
{"material": "amorphous Zn₆₀In₄₀ oxide", "nominal_atomic_percent": {"In": 18.18, "O": 54.55, "Zn": 27.27}, "how_its_cells_were_made": "The learned potential PET-MAD-S 1.6 cooled 6 melts of about 99 atoms (starting temperature 2600 to 3300 K) at 57 to 190 K/ps, with its pressure corrected to DFT's, to 45% of their starting temperature, and then to 300 K in a few ps. VASP, in r²SCAN+rVV10 without spin, then relaxed each glass's atoms and volume at 0 K. Springs kept the hot anions from pairing. So fast a quench leaves more disorder than a real glass has, and the composition may really crystallise or unmix.", "cell": "Number 1 of 6. One cell's values scatter about the glass's.", "atoms_in_the_cell": {"In": 18, "O": 54, "Zn": 27}, "structure": {"method": "A learned potential's quench, last relaxed in r²SCAN+rVV10 by our DFT code.", "cubic_cell_side_angstrom": 10.851, "positions_angstrom": {"In": [[8.58, 6.26, 6.36], [7.12, 4.13, 4.26], [0.21, 9.06, 5.6], [0.94, 2.85, 10.36], [4.12, 7.94, 0.74], [9.06, 1.3, 5.51], [3.74, 2.22, 3.72], [10.43, 10.19, 0.4], [6.57, 4.77, 1.06], [2.78, 7.41, 6.14], [1.73, 8.66, 9.34], [3.04, 0.44, 0.44], [1.67, 8.48, 2.65], [9.28, 8.67, 8.64], [5.09, 10.25, 2.66], [7.84, 1.46, 2.17], [5.54, 6.7, 6.57], [3.54, 5.18, 9.15]], "O": [[8.32, 2.19, 7.25], [0.56, 2.3, 8.4], [7.72, 6.17, 0.13], [9.44, 8.21, 6.52], [3.38, 9.98, 9.64], [10.7, 5.85, 1.73], [8.65, 9.32, 10.63], [10.83, 0.22, 6.09], [5.33, 5.97, 8.45], [7.63, 9.88, 8.03], [0.9, 8.59, 0.67], [0.08, 9.99, 9.1], [2.2, 8.83, 4.69], [4.38, 3.33, 8.2], [1.22, 8.12, 7.28], [6.05, 5.44, 2.97], [2.74, 6.74, 2.07], [8.07, 10.44, 4.81], [8.16, 6.83, 8.41], [4.96, 4.28, 10.82], [8.91, 5.41, 4.37], [9.67, 0.37, 2.21], [4.05, 6.02, 5.19], [0.97, 0.86, 0.52], [6.96, 10.52, 1.76], [7.01, 7.58, 5.44], [6.88, 4.94, 6.24], [3.25, 9.64, 1.71], [10.8, 6.97, 9.46], [2.98, 7.12, 10.06], [5.18, 8.13, 2.63], [3.22, 4.05, 2.79], [2.62, 0.19, 7.03], [7.55, 2.06, 4.17], [2.0, 4.69, 10.53], [8.21, 7.91, 2.67], [10.61, 8.55, 3.59], [2.71, 2.71, 5.65], [5.98, 8.44, 10.67], [4.42, 8.47, 6.89], [1.21, 5.45, 4.58], [4.66, 0.24, 4.48], [5.41, 0.84, 7.19], [6.52, 1.23, 10.02], [3.13, 2.27, 10.39], [2.4, 5.59, 7.39], [10.11, 4.92, 7.03], [9.79, 3.94, 10.05], [0.55, 3.24, 1.69], [10.42, 2.58, 4.58], [8.01, 3.48, 1.8], [5.32, 3.08, 4.99], [1.96, 0.88, 3.69], [4.47, 1.35, 1.88]], "Zn": [[1.34, 4.84, 2.72], [0.83, 0.49, 7.9], [6.52, 7.0, 9.46], [6.61, 7.32, 3.57], [9.75, 4.19, 1.22], [7.15, 0.93, 8.19], [2.6, 4.6, 5.69], [1.13, 6.43, 0.28], [6.8, 10.27, 10.55], [10.52, 4.42, 5.09], [9.71, 3.24, 8.12], [1.13, 1.69, 5.31], [3.56, 1.88, 7.24], [5.06, 2.43, 9.87], [4.06, 5.85, 3.24], [5.64, 3.68, 6.87], [8.88, 9.65, 3.23], [2.97, 10.53, 5.17], [9.72, 6.76, 3.11], [3.33, 3.69, 0.93], [6.08, 1.21, 5.37], [0.59, 6.11, 7.84], [0.51, 1.49, 2.52], [4.3, 10.12, 7.88], [9.23, 5.76, 9.73], [7.62, 9.26, 6.23], [7.67, 8.01, 0.88]]}}, "density": {"method": "The volume that VASP's r²SCAN+rVV10 gave after the learned potential's quench.", "known_error": "It was 4% from the measured density (root mean square) in 45 oxide glasses and dense films.", "g_per_cm3": 6.1}, "thermal_conductivity": {"method": "Calculated by the harmonic theory of Allen and Feldman, in r²SCAN+rVV10 without spin, by our plane-wave PAW DFT code. That relaxed the cell's atoms again at its volume, to 0.003 eV/Å, and found its force constants by perturbation theory, at 500 eV and Γ. They were interpolated to 4×4×4 wavevectors, with the long-ranged forces of the Born charges. A mode's diffusivity sums its couplings to the others by the heat flux, and we gave that sum's delta function a Gaussian's standard deviation of 0.94 meV, which is four spacings of the lower half of the modes. The modes have Bose–Einstein statistics, and the structure is frozen at every temperature. Anharmonicity, the long free paths of sound waves, any electrons' heat and a film's interfaces are left out.", "known_error": "It usually reads low, and it failed its check on films. For about 55 bulk oxide glasses at room temperature, it gave a median 0.8 of the measured value, and 0.65 to 1.1 for eight in ten. About a quarter of those were measured as diffusivities, which we multiplied by our own heat capacities. For 19 oxide and nitride films the median was 0.8 too, but that range was 0.5 to 1.6, and it predicted the changes between one laboratory's films no better than assuming none. In–Zn and In–Ga–Zn oxides read 0.45 to 0.75, and no oxide of Hf or Zr could be checked. Other temperatures are nearly unchecked, and the cold values can be much lower still, as Si₃N₄'s was at 100 K.", "at_300_k_w_per_m_k": 0.755, "along_x_y_and_z_at_300_k_w_per_m_k": [0.757, 0.769, 0.741], "by_temperature_w_per_m_k": {"100 K": 0.46, "150 K": 0.582, "200 K": 0.664, "250 K": 0.718, "300 K": 0.755, "400 K": 0.799, "500 K": 0.823, "600 K": 0.836}}, "dielectric_response": {"method": "Perturbation theory in r²SCAN+rVV10 by our DFT code, on a shifted 2×2×2 mesh, with the ions' part from the harmonic modes at Γ. One soft mode can dominate that part in a cell.", "known_error": "These weren't themselves checked against measurements. In 356 oxide cells both constants were a median 2% above those of a method in VASP, whose static constant erred by about 25% against measured oxides. That one was 1.6 to 1.8 times too high for five of nine films with much La or Zr, and only 0.4 to 0.6 of the four highest measured constants, those of Nb₂O₅, SrTa₂O₆, LaLuO₃ and a bismuth borate.", "electronic_dielectric_constant": 4.5, "static_dielectric_constant": 15.9, "mean_born_charges_e": {"In": 3.14, "O": -2.11, "Zn": 2.13}}, "notes_on_the_results": {"remarks": ["1 of the 6 melts showed Bragg peaks at first, and ended amorphous only when cooled again, faster."]}, "run_times": ["r²SCAN+rVV10 relaxation, perturbation theory with a field and Allen–Feldman sums in our DFT code (99 atoms): 645 s on 16 vCPUs (AMD EPYC)."]}